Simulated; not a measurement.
{"formula": "PtO2", "space_group": "R-3m", "property": "electric field gradients and quadrupole couplings", "method": {"name": "r²SCAN+rVV10", "program": "dft", "known_error": "In our tests on 74 crystals, 83 quadrupole couplings of various elements lay typically 10% from the measured ones, and within 25% four times in five, though small ones can be far off."}, "notes": ["The gradients are for atoms at rest. Vzz is the tensor's principal value of largest size. A coupling is the size of eQVzz/h, for the isotope's tabulated quadrupole moment Q (Stone, IAEA, INDC(NDS)-0833, 2021). A site's number counts its element's sites in the structure's order.", "Spin–orbit coupling is left out, which can move the gradients at and beside Pt. In our tests it moved some heavy elements' by next to nothing, and Bi's in Bi₂Se₃ by over half.", "The remaining notes are on the crystal's structure and ground state.", "In our tests on compounds of Rh, Ir, Pd, Pt or Au with oxygen or a halogen, the gap in r²SCAN+rVV10 was typically 30 to 50% narrower than HSE06's, which may itself be too wide."], "caution": "Some of these results are doubtful; see the notes after them.", "structure": {"cell": {"a": 3.118, "c": 24.758}, "sites": [["Pt", "3a", 0, 0, 0], ["Pt", "3b", 0, 0, 0.5], ["O", "6c", 0, 0, 0.1291], ["O", "6c", 0, 0, 0.2955]], "relaxed_in": "r²SCAN+rVV10", "starting_structure": "a calculated one from the Alexandria database"}, "values": {"sites": {"Pt1": {"Vzz_1e21_V_per_m2": null}, "Pt2": {"Vzz_1e21_V_per_m2": null}, "O1": {"Vzz_1e21_V_per_m2": -8.25, "asymmetry": 0.0, "Vzz_axis": "along c", "isotope": "17O", "quadrupole_coupling_size_MHz": 5.11, "highest_NQR_line_MHz": 1.53}, "O2": {"Vzz_1e21_V_per_m2": -8.06, "asymmetry": 0.0, "Vzz_axis": "along c", "isotope": "17O", "quadrupole_coupling_size_MHz": 4.99, "highest_NQR_line_MHz": 1.5}}}, "ground_state": {"method": "r²SCAN+rVV10", "program": "dft", "energy_above_hull_meV_per_atom": 74, "magnetic_order": "none"}, "notes_on_the_results": {"notes": ["In 10²¹ V/m², Vzz comes out as −2.33 (asymmetry 0.00) at Pt1 and −1.02 (asymmetry 0.00) at Pt2. That isn't given as a value, since it's what is left of large parts that cancel, on which our codes have disagreed.", "By Löwdin's projections, O1's p orbital along the axis of Vzz holds 1.73 electrons, and the two across it 1.54 each on average; O2's p orbital along the axis of Vzz holds 1.73 electrons, and the two across it 1.54 each on average. These counts move charge from anions to cations, so they compare only between sites with like neighbours, and to about 0.03 electron. In our tests an imbalance of under 0.2 electron followed the gradient poorly.", "The remaining notes are on the crystal's structure and ground state.", "The crystal lies 74 meV per atom above another structure of this formula, a measured one (COD 1530633) in space group Pnnm."]}, "run_times": {"this_property": ["r²SCAN+rVV10 single point with electric field gradients (6 atoms, 675 k-points): 4 s on 4 vCPUs (AMD EPYC).", "r²SCAN+rVV10 single point (6 atoms, 675 k-points): 12 s on 4 vCPUs (Intel Xeon).", "Together these used 64 vCPU-seconds."]}}